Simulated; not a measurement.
{"formula": "AgIrBr4", "space_group": "C2/m", "property": "orbital make-up of the electronic states", "method": {"name": "r²SCAN+rVV10, with Löwdin's projections of the states", "program": "our DFT code", "known_error": "In our tests on 61 crystals, our DFT code and VASP agreed within 0.05 eV on a centre and 1 point on a share nine times in ten, but another choice of orbitals often changes a share by 10 to 60% of itself, and typically moves a centre by 0.1 eV, or by 0.3 for an early metal's d and 0.7 for a metal's p."}, "notes": ["Our DFT code projects the states on free atoms' orbitals, made orthogonal by Löwdin's method, and our own script averages over energy, so counts and shares are approximate.", "A shell's centre is the mean energy of the middle 80% of its filled states, over all its element's atoms, and its marks are the means around their 10% and 90% points. Its count includes its share of the bonds, so a formally empty shell has one too.", "Energies are from the valence-band top, and states are counted down to −12 eV, or −17 for Br 4p. A shell may have gaps between its marks, so its centre is a mean and needn't be a level. Weight in a distant band can pull a mark far out, and the centre too.", "The shares of the highest filled and the lowest empty state are means over any states that are degenerate with them. Those within 0.3 eV can differ, since a flatter band nearby can outweigh that state.", "The rest of the states lies in shells that aren't named, such as most elements' outer s, or in no orbital, as between the atoms. Most metals' empty p shells aren't projected on, so their neighbours' counts and shares take in part of that weight.", "These states are calculated without spin–orbit coupling, which would split Br 4p and Ir 5d.", "The remaining notes are on the crystal's structure and ground state.", "r²SCAN+rVV10 puts Cu's and Ag's filled d levels too high, so such a compound's gap is typically 1 to 2 eV too narrow, and can close."], "values": {"filled_shells": {"Ag 4d": {"electrons_per_atom": 9.9, "centre_eV": -2.76, "lower_mark_eV": -4.1, "upper_mark_eV": -1.3}, "Ir 5d": {"electrons_per_atom": 7.6, "centre_eV": -3.04, "lower_mark_eV": -5.8, "upper_mark_eV": -1.0}, "Br 4p": {"electrons_per_atom": 5.3, "centre_eV": -3.78, "lower_mark_eV": -6.0, "upper_mark_eV": -1.2}}, "shares_within_0.3_eV_of_the_valence_band_top_percent": {"Br 4p": 61, "Ag 4d": 21, "Ir 5d": 18, "the rest": 1}, "shares_within_0.3_eV_of_the_conduction_band_bottom_percent": {"Ir 5d": 52, "Br 4p": 41, "the rest": 7}, "shares_of_the_highest_filled_state_percent": {"Br 4p": 65, "Ir 5d": 18, "Ag 4d": 17}, "shares_of_the_lowest_empty_state_percent": {"Ir 5d": 55, "Br 4p": 38, "the rest": 7}}, "structure": {"cell": {"a": 11.692, "b": 3.748, "c": 7.129, "beta": 102.53}, "sites": [["Ag", "2a", 0, 0, 0], ["Ir", "2d", 0, 0.5, 0.5], ["Br", "4i", 0.1189, 0, 0.4091], ["Br", "4i", 0.3726, 0, 0.1688]], "relaxed_in": "r²SCAN+rVV10", "starting_structure": "a calculated one from the Alexandria database"}, "ground_state": {"method": "r²SCAN+rVV10", "program": "our DFT code", "energy_above_hull_meV_per_atom": 37, "magnetic_order": "none"}, "run_times": {"this_property": ["Our DFT code, r²SCAN+rVV10 single point with density of states (6 atoms, 320 k-points, 2,048-point k-mesh for the density of states): 38 s on 16 vCPUs (Intel Xeon)."]}}